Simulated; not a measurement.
{"formula": "SrSiN2", "space_group": "Cmce", "property": "relaxed structure and formation energy", "method": {"name": "r²SCAN", "program": "dft", "known_error": "On compounds other than oxides and halides in our tests, it missed measured formation enthalpies by 0.06 eV per atom and volumes by 1.6% on average. Its competing phases and elements may have used any of our builds. Put on one zero, their energies agreed within 0.13 meV per atom in nine of ten, but about one magnetic run in fifty ended in another state."}, "notes": ["A learned potential took the relaxation's first steps, and DFT finished it. No distortion of lower symmetry was looked for, except any that an order of spins or orbitals brings, so the crystal may be unstable against one.", "The hull is built from a list of measured and predicted phases of these elements, in the same method. Most of those were relaxed by a learned potential and then loosely by DFT, which in a few left the potential's cell as it was.", "A label such as N1 counts that element's sites, in the structure's order.", "The formation energy is relative to fcc Sr (ferromagnetic in r²SCAN, unlike the real metal; the moments lower that metal by about 8 meV per Sr atom), diamond Si and N₂ molecules.", "The gap in r²SCAN is typically 20 to 30% too narrow, by our tests."], "caution": "Some of these results are doubtful; see the notes after them.", "structure": {"cell": {"a": 5.497, "b": 11.045, "c": 7.234}, "sites": [["Sr", "8f", 0, 0.1694, 0.0677], ["Si", "8f", 0, 0.0549, 0.6412], ["N", "8e", 0.25, 0.387, 0.25], ["N", "8f", 0, 0.102, 0.4071]], "relaxed_in": "r²SCAN", "before_relaxation": {"source": "a calculated one from the Open Quantum Materials Database", "space_group": "Cmce", "cell": {"a": 5.506, "b": 11.015, "c": 7.24}, "sites": [["Sr", "8f", 0, 0.1695, 0.068], ["Si", "8f", 0, 0.0548, 0.6414], ["N", "8e", 0.25, 0.3858, 0.25], ["N", "8f", 0, 0.1032, 0.4064]]}}, "values": {"formation_energy_eV_per_atom": -1.39, "energy_above_hull_meV_per_atom": 0, "cohesive_energy_eV_per_atom": 5.4, "band_gap_eV": 3.15, "gap_is_direct": false, "least_direct_gap_eV": 3.22, "density_g_per_cm3": 4.35, "volume_Å3_per_atom": 13.73, "magnetic_order": "none", "dimensions_of_bonding": 3, "is_polar": false, "nearest_neighbours_Å": {"Si–N": 1.71, "Sr–N": 2.57}, "neighbours": {"Sr": "8 N at 2.57 to 3.07 Å [2 more N at 3.66 Å]", "Si": "4 N (2 at 1.71 and 2 at 1.77 Å) and 1 Si at 2.38 Å [SiN₄ tetrahedron, angles 96 to 117°]", "N1": "2 Si at 1.71 Å (136° apart) and 4 Sr (2 at 2.75 and 2 at 3.07 Å)", "N2": "2 Si at 1.77 Å (84° apart) and 4 Sr (1 at 2.57, 1 at 2.78 and 2 at 2.85 Å)"}, "shortest_distances_of_other_pairs_Å": {"Sr–Si": 3.09, "Sr–Sr": 3.42}, "lowest_mixture_of_other_formulas": [{"formula": "Sr2Si5N8", "space_group": "Pmn2_1", "share_of_atoms": 0.536, "formation_energy_eV_per_atom": -1.392, "structure_is_from": "the Materials Project"}, {"formula": "Sr5Si2N6", "space_group": "C2/c", "share_of_atoms": 0.464, "formation_energy_eV_per_atom": -1.197, "structure_is_from": "the Materials Project"}], "energy_above_that_mixture_meV_per_atom": -89}, "measured": ["Measured at an unlisted temperature, in space group P2_1/c: a = 5.981 Å, b = 7.321 Å, c = 5.504 Å and β = 113.52° (Gál et al., Inorganic Chemistry 43, 3998, 2004; COD 4343851). The relaxed volume is 0.6% smaller. The relaxed crystal is more symmetric than the measured one: its cell's shape differs by strains of up to 3.8%, and its atoms are displaced by up to 0.25 Å.", "The measured optical gap is about 4.2 eV, at an unstated temperature, for the crystal whose published structure has space group P2_1/c (Duan et al., Chemistry of Materials, 2008).", "Measured on SrSiN2 (P21/c): volume 13.71 Å³/atom (150 K, diffraction).", "Measured on SrSiN2 (P21/c): volume 13.81 Å³/atom (diffraction)."], "notes_on_the_results": {"notes": ["In a separate calculation of its elastic constants at 0 K, a strain lowered the structure's energy, so it came out mechanically unstable. These values are for it undistorted.", "Through its 8 N, Sr shares faces with 6 Sr and 1 Si, edges with 3 Si, and corners with 4 Sr and 7 Si. Through its 4 N, Si shares a face with 1 Sr, edges with 3 Sr and 1 Si, and corners with 7 Sr and 2 Si (Si–N–Si 136°).", "Another structure of this formula, a measured one (COD 4343851) in space group P2_1/c, lies 1 meV per atom below the crystal, which counts as a tie, and has nearly the same volume.", "The relaxed crystal is itself among the listed phases, one built by analogy with a form of BaSiN₂.", "No moments survive from a start with parallel spins.", "The band gap is indirect, from the zone-boundary point k = (0, 1, 0) to Γ. The least direct gap lies at the zone-boundary point k = (0, 1, 0). Here k is in the reciprocal axes of the conventional cell."]}, "run_times": {"relaxation_and_ground_state": ["The learned potential PET-MAD, first guess at the structure, which DFT may not use (16 atoms): 16 s on 4 vCPUs (AMD EPYC).", "r²SCAN single point, 2 runs (16 atoms): 19 s (192 k-points) and 20 s (48 k-points, spin-polarised) on 4 vCPUs (Intel Xeon).", "r²SCAN relaxation (16 atoms, 48 k-points, 6 steps): 34 s on 4 vCPUs (Intel Xeon).", "r²SCAN single point with band energies (16 atoms, 48 k-points, bands at 72 k-points): 10 s on 16 vCPUs (Intel Xeon).", "r²SCAN single point with band energies (16 atoms, 48 k-points, bands at 16 k-points): 25 s on 4 vCPUs (Intel Xeon).", "Together these used 10 vCPU-minutes."]}}